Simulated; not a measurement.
{"formula": "AgAlSe2", "space_group": "I-42d", "property": "a calculation that gave no result", "of": "the paramagnet's gap, local moments and mass enhancement, from its d electrons' repulsion", "method": {"name": "DFT+DMFT, starting from the crystal as relaxed in r²SCAN", "program": "Quantum ESPRESSO 7.5", "settings": {"double_counting": "fixed", "kelvin": 600, "anion_u": true}, "in_general": "Dynamical mean-field theory solves open d shells' density–density repulsion by quantum Monte Carlo, without magnetic order, spin–orbit coupling or correlations between atoms. It starts from DFT, with a fixed U lowering anions' p levels. U is from linear response (±0.5 eV), and J 70% of the atom's. Gaps are mostly within 1 eV of measurement (Fe₂O₃'s is nearly doubled), γ within about threefold. Some Mott insulators stay metallic. Its bands are r²SCAN's, or PBEsol's if that loop fails, lets a d count run away or loses a high spin. In our tests its gaps on r²SCAN's and PBEsol's bands differed by up to about 0.8 eV, either way. On r²SCAN's its γ was lower in 9 of 10 metals, typically by 15%, and so further below measurement in 8. On r²SCAN's bands over a third of the high-spin oxides of Mn, Fe and Co didn't settle, and so got no values. On PBEsol's, the fluoride MnF₂'s gap is 2 to 4 eV too narrow. Quantum ESPRESSO gives the bands and U. TRIQS gives the orbitals and lattice sums, and w2dynamics the Monte Carlo, which TRIQS repeats. Our own scripts run the loop, fit the self-energy, and derive gaps, masses and γ."}, "notes": ["Its times may leave out other runs that it had begun."], "structure": {"cell": {"a": 6, "c": 10.939}, "sites": [["Ag", "4a", 0, 0, 0], ["Al", "4b", 0, 0, 0.5], ["Se", "8d", 0.2876, 0.25, 0.125]], "relaxed_in": "r²SCAN", "starting_structure": "a measured one from the Crystallography Open Database"}, "notes_on_the_results": {"notes": ["In PBEsol without spin, the d shell of Ag has under 0.25 states in the nearest 1.5 eV of the filled bands or of the empty ones. That is this method's cut-off, so it finds no open shell to correlate."]}, "run_times": {"this_calculation": ["Quantum ESPRESSO, PBEsol ground state with its orbital projections (8 atoms): 13 s on 16 vCPUs (Intel Xeon)."]}}